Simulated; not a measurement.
{"step": "CH3CCC(CH3)O* → CH3CCCCH3* + O*", "face": "CoSi₂(110)", "about": "Part of a network of reactions for the thermal atomic layer deposition of CoSi2 on itself. The slab was cut from the crystal at rev-vdW-DF2's lattice (a = 5.349 Å), and is 7.6 Å thick, with its lowest 60% of atoms held and Co and Si outermost. In rev-vdW-DF2 its surface energy is 16% above that of the lowest face that was tried, (111), at chemical potentials midway between those of the film's equilibria with its two neighbouring solids. In rev-vdW-DF2's tests of this slab with Cl, CO and an adatom, a finer k-mesh than the energies' moved an energy of adsorption by up to 0.03 eV (1.8%), a wider cell (where the site was the same) by 0.02 eV (1.3%), and more held layers by 0.03 eV (1.8%), where the percentages are of those energies' mean size.", "method": "Plane-wave PAW DFT in our DFT code. rev-vdW-DF2 made the structures and vibrations, from starts that learned potentials proposed, and r²SCAN+rVV10, optB88-vdW and RPBE are single points on those structures. optB88-vdW is close kin to rev-vdW-DF2, so their agreement shows little, and RPBE has no dispersion, so it binds large fragments too weakly. A star marks what is adsorbed. Each fragment is alone in its cell on a clean face, where a film that grows is crowded and rough. Energies are electronic, with no zero-point energy unless they say so. The slab is Co30Si60, with its lowest 54 atoms held, in a cell of 1.21 nm² by 25 Å, with a dipole correction. Its k-mesh is 2×2 shifted for structures and 3×3 shifted for energies, which are extrapolated from a Gaussian smearing of 0.2 eV. Each energy had a search for lower electronic states. rev-vdW-DF2's also tested for a magnet, and the other methods have spin only where it found one. Wavenumbers are with the slab held still, so by the reduced mass the stretch of a bond to one of its atoms is too low, by up to about half where that atom is much the lighter. Reactants and products are each at their lowest found, and apart, from runs that aren't among those timed here. Free molecules and solids were relaxed in rev-vdW-DF2 too, in cells and meshes of their own, and each method has one cutoff for them and the slab. Atoms count as bonded within 1.22 times the sum of their covalent radii plus 0.1 Å, and hollows of different stacking aren't told apart.", "search": "The learned potential PET-MAD began 18 scans and 40 guesses with the bonds half made, and refined the lowest, which it also tried at 24 other places. Another learned potential climbed from 32 copies of the lowest tops. DFT tried 3 of the lowest paths, and a lower one may exist. Moves between sites and conformers are taken to be faster than the step. One calculator jumped between all these structures, which is the likely cause of any warning on its trajectory's energy.", "known_errors": ["Against 15 barriers of small molecules on Ru, Rh, Ir and NiAl, derived from measurements (three are those of functionals that match molecular beams, one of them RPBE), the mean absolute error was 0.41 eV (46% of the mean size) in rev-vdW-DF2, 0.50 (55%) in r²SCAN+rVV10, 0.35 (39%) in optB88-vdW and 0.16 (18%) in RPBE. On average rev-vdW-DF2 put the 7 from the gas 0.56 eV (77%) too low, the 5 splittings on the surface 0.29 eV (31%) too low and the 3 recombinations 0.28 eV (22%) too high. In rev-vdW-DF2, 29 differences between them of over 0.2 eV (0.87 on average) were 58% off, and 86% had the right sign. So rev-vdW-DF2 missed our pass mark (0.2 eV and 25%, with differences under 50% off and 85% right in sign). RPBE met it. Trends between faces are barely tested. No measured case had a halogen, a precursor or a large ligand, or was on Mo or a silicide.", "A random 162 steps were searched again on PET-MAD alone, about three times as hard and from another seed. In rev-vdW-DF2 its top was over 0.1 eV lower (about 14% of a typical barrier) in 24, and that much higher in 11. Only 10 of the lower ones were converged saddles that lead to the products, and those were at most 0.5 eV lower.", "As a test of the program alone, VASP made r²SCAN+rVV10 single points on the same structures for 1099 steps of smaller fragments without spin. Its barriers differed from our DFT code's by a mean 0.004 eV (0.6% of their mean size), and by at most 0.03."], "outcome": "The top is a saddle that was converged on DFT's forces, with a negative curvature along its mode. DFT relaxations from its two sides gave the structures before and after it. Those could stop at 0.05 eV/Å, so either may be a shelf and no true minimum.", "top_above_the_reactants_eV": {"rev-vdW-DF2": 0.74, "r²SCAN+rVV10": 0.65, "optB88-vdW": 0.85, "RPBE": 1.11, "range": "0.46 eV, 55% of their mean size (0.20 eV without RPBE)"}, "top_above_the_free_molecule_eV": {"rev-vdW-DF2": -2.37, "r²SCAN+rVV10": -2.78, "optB88-vdW": -2.27, "RPBE": -0.67, "range": "2.11 eV, 104% of their mean size (0.51 eV without RPBE)", "signs": "agree"}, "reaction_energy_eV": {"rev-vdW-DF2": -0.79, "r²SCAN+rVV10": -0.84, "optB88-vdW": -0.82, "RPBE": -0.79, "range": "0.05 eV, 6% of their mean size (0.05 eV without RPBE)", "signs": "agree"}, "rates": {"about": "By transition-state theory, at kT/h over the highest in free energy of the top and the two sides, with no tunnelling, diffusion or count of equivalent paths. Where two fragments meet, a constant is per site, and is to be multiplied by both coverages. The adsorbate's atoms vibrate harmonically on a rigid slab, with imaginary modes and those under 50 cm⁻¹ raised to that, which understates the entropy of what is loosely bound.", "°C": [200, 300, 400], "forward": {"rev-vdW-DF2_zero_point_change_to_the_top_eV": -0.08, "rev-vdW-DF2_prefactor_over_the_top_at_300_°C_per_s": "7.5e+11", "log10_rate_constant_per_s": {"rev-vdW-DF2": [4.8, 6.1, 7.0], "r²SCAN+rVV10": [5.8, 6.9, 7.6], "optB88-vdW": [3.7, 5.2, 6.2], "RPBE": [0.9, 2.8, 4.2], "range": [4.9, 4.1, 3.4], "range_without_RPBE": [2.1, 1.7, 1.4]}}, "backward": {"rev-vdW-DF2_zero_point_change_to_the_top_eV": -0.02, "rev-vdW-DF2_prefactor_over_the_top_at_300_°C_per_s": "6.4e+11", "log10_rate_constant_per_s": {"rev-vdW-DF2": [-4.3, -1.5, 0.4], "r²SCAN+rVV10": [-3.9, -1.1, 0.8], "optB88-vdW": [-5.7, -2.6, -0.5], "RPBE": [-8.2, -4.7, -2.3], "range": [4.3, 3.6, 3.1], "range_without_RPBE": [1.8, 1.5, 1.3]}}, "from_the_gas": {"about": "Of an ideal gas that is trapped at every collision, and then either leaves or takes this step, on 15 sites a nm².", "collisions_per_site_and_s_at_10_Pa": [8900.0, 8100.0, 7500.0], "log10_chance_per_collision": {"rev-vdW-DF2": [0.0, 0.0, 0.0], "r²SCAN+rVV10": [0.0, 0.0, 0.0], "optB88-vdW": [0.0, 0.0, 0.0], "RPBE": [-1.0, -2.2, -3.1], "range": [1.0, 2.2, 3.1], "range_without_RPBE": [0.0, 0.0, 0.0]}}}, "in_rev-vdW-DF2": {"apart": {"CH3CCC(CH3)O*": "C to 1 Co and 1 Si; C to 1 Co; O to 1 Si", "CH3CCCCH3*": "C to 2 Si; C to 1 Co and 1 Si (×2)", "O*": "O to 2 Si"}, "along_the_path": {"before": {"eV_against_the_top_on_the_structures_mesh": -0.27, "parting_C7–O12_Å": 1.42, "bonded": "C to 1 Co and 1 Si (×3); O to 1 Si"}, "top": {"eV_against_the_top_on_the_structures_mesh": 0.0, "parting_C7–O12_Å": 1.54, "bonded": "C to 1 Co and 1 Si (×2); C to 1 Si; O to 2 Si"}, "after": {"eV_against_the_top_on_the_structures_mesh": -1.22, "parting_C7–O12_Å": 3.0, "bonded": "C to 1 Si (×2); C to 1 Co; O to 2 Si"}}, "at_the_top": {"bonds_to_the_slab_Å": {"C5–Si(s)": [1.87], "C5–Co(s)": [2.28], "C6–Si(s)": [1.9], "C7–Co(s)": [2.1], "C7–Si(s)": [2.28], "O12–Si(s)": [1.77, 2.12]}, "own_bonds_Å": {"C1–C5": 1.51, "C5–C6": 1.4, "C6–C7": 1.47, "C7–C8": 1.51, "C7–O12": 1.54}, "bader_charge_e": -2.44, "bader_charges_e": {"C1": -0.02, "C5": -0.75, "C6": -0.65, "C7": 0.08, "C8": 0.05, "O12": -1.28}, "work_function_eV": {"clean": 5.09, "with_it": 4.47}, "d_band_centre_of_the_bonded_atoms_when_clean_eV": -1.17, "largest_move_of_a_slab_atom_Å": 0.23, "wavenumbers_cm-1": "52 146 162 184 208 222 241 285 315 329 378 428 516 565 581 731 865 918 973 985 1029 1081 1162 1281 1340 1349 1373 1413 1421 1465 2532 2907 2935 2990 3014 3026", "structure_Å": "C1 0.00 0.00 2.35; H2 -0.75 0.56 2.93; H3 0.76 0.77 2.01; H4 0.60 -0.64 3.02; C5 -0.62 -0.85 1.27; C6 -1.98 -1.19 1.21; C7 -3.10 -0.30 1.56; C8 -3.80 -0.40 2.89; H9 -3.11 -0.10 3.70; H10 -4.69 0.25 2.92; H11 -4.12 -1.44 3.06; O12 -2.71 1.17 1.33; Co(s) 0.66 0.64 0.12; Si(s) 0.31 -1.73 -0.09; Si(s) -2.44 -2.57 -0.02; Co(s) -4.34 -1.06 0.04; Si(s) -3.81 1.12 -0.07; Si(s) -1.24 1.89 -0.02"}}, "notes": ["No barrier was sought between the gas and its adsorbed state."], "doubts": ["Some of these results are doubtful; see the notes after them."], "notes_on_the_results": {"doubts": ["On a rigid slab the saddle has no imaginary mode, so its lowest one is left out of the rates."]}, "run_times": ["a search for a fragment's poses with the learned potential PET-MAD (102 atoms): 1,062 s on 16 vCPUs (AMD EPYC).", "a search for a step's saddles with the learned potential PET-MAD (102 atoms): 1,619 s on 16 vCPUs (Intel Xeon).", "rev-vdW-DF2 search for a saddle and its ends in our DFT code, with the learned potential PET-MAD choosing the steps, 2 runs (102 atoms): 877 to 1,225 s each on 16 vCPUs (Intel Xeon).", "rev-vdW-DF2 relaxation of a slab in our DFT code (90 atoms): 25 s on 16 vCPUs (AMD EPYC).", "rev-vdW-DF2 single point on a slab in our DFT code, with a search for lower electronic states, 3 runs (90 to 102 atoms): 59 to 470 s each on 16 vCPUs (AMD EPYC, Intel Xeon).", "r²SCAN+rVV10 single point on a slab in our DFT code, with a search for lower electronic states, 2 runs (90 to 102 atoms): 132 to 198 s each on 16 vCPUs (AMD EPYC).", "optB88-vdW single point on a slab in our DFT code, with a search for lower electronic states, 2 runs (90 to 102 atoms): 58 to 154 s each on 16 vCPUs (AMD EPYC, Intel Xeon).", "RPBE single point on a slab in our DFT code, with a search for lower electronic states, 2 runs (90 to 102 atoms): 38 to 85 s each on 16 vCPUs (AMD EPYC, Intel Xeon).", "searches for saddles and their ends with a learned potential, and not DFT (102 atoms): 21 s on one shared H100.", "rev-vdW-DF2 force constants of an adsorbate by finite differences in our DFT code, 2 runs (102 atoms): 617 to 1,035 s each on 16 vCPUs (AMD EPYC, Intel Xeon)."]}